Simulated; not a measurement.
{"formula": "TiFe2B4", "space_group": "Immm", "property": "magnetic moments under pressure", "method": {"name": "r²SCAN, from cells of slightly less and more volume with the shape and atoms relaxed, at 0 K", "program": "dft", "known_error": "In our tests of r²SCAN on three strongly magnetic metals, the net moment's fall with pressure was within 12% of the measured one in two of them, but three times too small in YFe₂, and in 29 crystals whose d ln m/d ln V was 1 or more, another meta-GGA found no magnetic order in half, and typically differed by a factor of two in the rest."}, "notes": ["The remaining notes are on the crystal's structure and ground state.", "r²SCAN puts the magnetic metals Cr, Fe and Co too low in energy beside many of their compounds, so one that has been made can seem unstable, most of all where that element is among its competing phases.", "r²SCAN can give a metal moments that are too large, or that the real one lacks, and can choose the wrong order."], "caution": "The crystal's structure or ground state is in some doubt; see the notes after the results.", "structure": {"cell": {"a": 2.98, "b": 3.082, "c": 12.741}, "sites": [["Ti", "2a", 0, 0, 0], ["Fe", "4j", 0.5, 0, 0.1888], ["B", "4i", 0, 0, 0.431], ["B", "4j", 0.5, 0, 0.3585]], "relaxed_in": "r²SCAN", "starting_structure": "a calculated one from the Alexandria database"}, "values": {"log_moment_slope_with_log_volume": 2.14, "hydrostatic_bulk_modulus_GPa": 205}, "ground_state": {"method": "r²SCAN", "program": "dft", "energy_above_hull_meV_per_atom": 55, "magnetic_order": "ferromagnetic", "kind_of_order_is_decided_in_this_method": false}, "notes_on_the_results": {"notes": ["With 2% less and more volume (steps of 0.02 in ln V), and the shape and atoms relaxed, in the same magnetic order, the pressure changes by +4.14 and −4.04 GPa, which is a bulk modulus of 205 GPa. Each 1% of volume changes a by 0.24%, b by 0.45% and c by 0.31%.", "The integral of the spin density's size, which is 0.75 μB per atom, changes by −4.78% when squeezed and by +3.79% when stretched, so d ln m/d ln V is 2.14. The net moment changes by −0.221 and +0.175 μB per formula unit.", "The remaining notes are on the crystal's structure and ground state.", "The magnetic order is undecided, since the lowest states are too close to rank with confidence."]}, "run_times": {"this_property": ["r²SCAN relaxation in a fixed cell, 6 runs (7 atoms, 1,600 k-points, spin-polarised): from 15 s (2 steps) to 21 s (4 steps) on 16 vCPUs (AMD EPYC), summing to 1.7 min."]}}